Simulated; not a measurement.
{"formula": "Nb2Cr4Si5", "space_group": "Ibam", "property": "plasma frequency and Fermi velocity", "method": {"name": "r²SCAN", "program": "The DFT code and BoltzTraP2 26.3.1", "known_error": "In our tests on 28 metals, its plasma frequencies missed the measured ones by 13% in the median and were mostly too high, most of all in the magnets Fe and FeSn, at 1.7 and 2.6 times the measured."}, "notes": ["BoltzTraP2 interpolated the bands from 1046 irreducible k-points. The sums over the Fermi surface are at 300 K, without spin–orbit coupling, averaged over magnetic domains. The plasma frequency is Drude's, unscreened. All electrons are taken to have one mean free path λ, which isn't calculated. Correlations that make electrons heavier are left out.", "These are the figures of the magnetic order that is given, and can change much with that order.", "The remaining notes are on the crystal's structure and ground state.", "r²SCAN can give a metal moments that are too large, or that the real one lacks, and can choose the wrong order."], "caution": "The crystal's structure or ground state is in some doubt; see the notes after the results.", "structure": {"cell": {"a": 7.502, "b": 15.818, "c": 4.86}, "sites": [["Nb", "8j", 0.1211, 0.1423, 0], ["Cr", "8g", 0, 0.3085, 0.25], ["Cr", "8j", 0.2445, 0.4388, 0], ["Si", "4a", 0, 0, 0.25], ["Si", "8j", 0.0786, 0.564, 0], ["Si", "8j", 0.2065, 0.7876, 0]], "relaxed_in": "r²SCAN", "starting_structure": "a calculated one from the Materials Project"}, "values": {"plasma_frequency_eV": 1.54, "rms_fermi_velocity_1e5_m_per_s": 1.53, "resistivity_times_mean_free_path_1e-16_ohm_m2": 34.1, "lowest_plasma_frequency_eV": 1.11, "highest_plasma_frequency_eV": 1.91, "resistivity_times_mean_free_path_along_best_axis_1e-16_ohm_m2": 22.4, "resistivity_times_mean_free_path_along_worst_axis_1e-16_ohm_m2": 59.0}, "ground_state": {"method": "r²SCAN", "program": "dft", "energy_above_hull_meV_per_atom": 0, "magnetic_order": "antiferromagnetic"}, "notes_on_the_results": {"notes": ["The plasma frequency is 1.91 eV along c, 1.49 along a and 1.11 along b, with a root mean square of 1.54.", "The resistivity times λ is 22.4 × 10⁻¹⁶ Ω m² along c, 38.0 along a and 59.0 along b, with a harmonic mean of 34.1.", "The remaining notes are on the crystal's structure and ground state.", "One compound that might be among its lowest competing phases, Nb₃Cr₈Si₈ (from the Materials Project, space group Pnma, with 76 atoms in its primitive cell), went uncalculated, so the energy above the hull may be too low.", "In its magnetic order, a distortion strains the crystal by up to 0.2% and shifts atoms by up to 0.04 Å, which is averaged out in the structure that is given."]}, "run_times": {"this_property": ["r²SCAN single point with band energies, 7 runs (22 atoms, 320 k-points, spin-polarised): from 2.2 min (bands at 141 k-points) to 6.5 min (bands at 421 k-points) on 16 vCPUs (AMD EPYC), summing to 26 min.", "BoltzTraP2, band interpolation and Boltzmann transport, 3 runs (22 atoms, 20 bands): from 4 s (141 irreducible k-points) to 7 s (1,046 irreducible k-points) on 4 vCPUs (AMD EPYC), summing to 16 s.", "Together these used 6.9 vCPU-hours."]}}